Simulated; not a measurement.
{"formula": "C13H13N5S", "space_group": "P-1", "property": "band gap", "method": {"name": "HSE06, without phonons or spin–orbit coupling, but for the values that name the coupling", "program": "dft", "known_error": ""}, "notes": ["HSE06's band edges were sought on its k-mesh, at points where the ground state's bands lie at or near their edges, and where its own levels pointed to a narrower gap. So a place that symmetry doesn't fix is usually taken from those bands, and is only rough.", "Coordinates of k are in the reciprocal axes of the conventional cell."], "values": {"band_gap_eV": 3.6, "gap_type": "indirect", "valence_top_at": "zone-boundary point k = (0.5, 0.5, 0.5)", "conduction_bottom_at": "near k = (−0.23, 0.12, 0.08)", "least_direct_gap_eV": 3.67, "least_direct_gap_at": "near k = (−0.02, 0.11, 0.13)", "band_gap_with_spin_orbit_eV": 3.6}, "structure": {"cell": {"a": 7.452, "b": 7.724, "c": 11.913, "alpha": 76.22, "beta": 75.11, "gamma": 79.78}, "sites": [["C", "2i", 0.0509, 0.0681, 0.1654], ["C", "2i", 0.0582, 0.1503, 0.2564], ["C", "2i", 0.1032, 0.16, 0.0497], ["C", "2i", 0.1179, 0.3176, 0.2287], ["C", "2i", 0.174, 0.3965, 0.1085], ["C", "2i", 0.193, 0.2911, 0.536], ["C", "2i", 0.2047, 0.3101, 0.6515], ["C", "2i", 0.3042, 0.7281, 0.3527], ["C", "2i", 0.3127, 0.6517, 0.9677], ["C", "2i", 0.3775, 0.6776, 0.7593], ["C", "2i", 0.3836, 0.8153, 0.951], ["C", "2i", 0.4429, 0.8393, 0.7395], ["C", "2i", 0.4457, 0.9087, 0.8377], ["H", "2i", 0.0052, 0.9367, 0.1846], ["H", "2i", 0.0176, 0.0839, 0.3485], ["H", "2i", 0.0467, 0.3139, 0.5293], ["H", "2i", 0.0988, 0.1057, 0.9746], ["H", "2i", 0.1247, 0.3873, 0.296], ["H", "2i", 0.2508, 0.1554, 0.5224], ["H", "2i", 0.2726, 0.3878, 0.4677], ["H", "2i", 0.2597, 0.6114, 0.1479], ["H", "2i", 0.2598, 0.4671, 0.888], ["H", "2i", 0.3705, 0.6118, 0.6901], ["H", "2i", 0.3845, 0.8637, 0.0289], ["H", "2i", 0.4932, 0.9114, 0.6502], ["H", "2i", 0.497, 0.0369, 0.8233], ["N", "2i", 0.1651, 0.3203, 0.0211], ["N", "2i", 0.2106, 0.3248, 0.7447], ["N", "2i", 0.2455, 0.5595, 0.0781], ["N", "2i", 0.3029, 0.6821, 0.2656], ["N", "2i", 0.3135, 0.5889, 0.8708], ["S", "2i", 0.302, 0.7894, 0.4747]], "relaxed_in": "r²SCAN+rVV10", "starting_structure": "a measured one from the Crystallography Open Database"}, "ground_state": {"method": "r²SCAN+rVV10", "program": "dft", "energy_above_hull_meV_per_atom": 201, "band_gap_eV": 2.82, "magnetic_order": "none"}, "notes_on_the_results": {"notes": ["Spin–orbit coupling doesn't change the gap in r²SCAN on this structure, and so is taken not to change HSE06's."]}, "run_times": {"this_property": ["HSE06 single point with band energies (64 atoms, 18 k-points, bands at 9 k-points): 80 s on 32 vCPUs (Intel Xeon).", "r²SCAN single point, 2 runs (64 atoms): 6 s (18 k-points) and 52 s (75 k-points) on 16 vCPUs.", "r²SCAN single point with band energies, 3 runs (64 atoms, 18 k-points): from 15 s (bands at 68 k-points) to 33 s (bands at 30 k-points) on 16 vCPUs, summing to 66 s.", "r²SCAN+SOC single point with band energies (64 atoms, 18 k-points, with a search for the band edges over many further k-points): 1.7 min on 16 vCPUs (Intel Xeon).", "Together these used 1.7 vCPU-hours.", "Of these, the runs added for a study of the band edges with spin–orbit coupling (methods run: r²SCAN, r²SCAN+SOC) used 60 vCPU-minutes.", "A calculation may also rest on runs that weren't added for it."]}}